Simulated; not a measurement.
{"formula": "MgCdTe2", "space_group": "Pmc2_1", "property": "self-trapping of a carrier as a small polaron", "of": {"carrier": "electron"}, "method": {"name": "r²SCAN+rVV10 supercell at one k-point, searched from several distortions in PBEsol, with the carrier's self-interaction avoided by taking its energy from an orbital of the distorted, neutral cell and its forces from a run with a twentieth of it", "program": "VASP 6.6.1, with our DFT code for the permittivities", "known_error": "In 34 cases in oxides and halides, of which only three were free holes, it agreed with measurement on whether a carrier traps itself."}, "notes": ["A starting distortion around a single atom was calculated for Cd, and for no other element.", "The values leave out spin–orbit coupling.", "The remaining notes are on the crystal's structure and ground state.", "The gap in r²SCAN+rVV10 is typically 20 to 30% too narrow, by our tests.", "With spin–orbit coupling a gap in r²SCAN+rVV10 is usually too narrow, so it needn't be nearer the real one than the gap without."], "caution": "Some of these results are doubtful; see the notes after them.", "structure": {"cell": {"a": 4.588, "b": 7.908, "c": 7.498}, "sites": [["Mg", "2a", 0, 0.1665, 0], ["Cd", "2b", 0.5, 0.3332, 0.4986], ["Te", "2a", 0, 0.1639, 0.6283], ["Te", "2b", 0.5, 0.3293, 0.1211]], "relaxed_in": "r²SCAN+rVV10", "starting_structure": "a calculated one from the Alexandria database"}, "values": {"trapping_energy_eV": 0.0}, "ground_state": {"method": "r²SCAN+rVV10", "program": "our DFT code", "energy_above_hull_meV_per_atom": 4, "magnetic_order": "none"}, "notes_on_the_results": {"notes": ["The supercell has 48 atoms, and its images lie 10.9 Å apart. In that cell, at one mean-value k-point, away from Γ, VASP relaxed one starting distortion with PBEsol, in which it never bound the electron, and then that one with r²SCAN+rVV10. In r²SCAN+rVV10, at that k-point, the undistorted cell's lowest empty orbital is 55% on Cd and 42% on Te, counting only what lies within spheres about the atoms, which would miss much of it if it is s-like.", "No self-trapped electron was found. From the likeliest starting structure it spread too far to count as localised in both functionals, even when the forces that it exerts on the atoms were artificially increased. So the trapping energy is given as 0. A large polaron, wider than the cell, isn't ruled out.", "Another form of this crystal is 1 meV per atom lower, so this one may be unstable to a distortion that this supercell can't hold."]}, "run_times": {"this_property": ["Our DFT code, r²SCAN single point, 2 runs (8 atoms): 8 s (45 k-points) and 16 s (144 k-points) on 4 vCPUs (AMD EPYC).", "Our DFT code, r²SCAN single point with band energies, 2 runs (8 atoms, 45 k-points): 9 s (bands at 4 k-points) and 16 s (bands at 48 k-points) on 4 vCPUs (AMD EPYC).", "Our DFT code, r²SCAN DFPT Γ-point phonons, permittivity and Born charges with their ground state (8 atoms, 54 k-points, 128-point k-mesh for the density and further k-points of its own for the field's response): 78 s on 16 vCPUs (AMD EPYC).", "pydefect, finite-size charge corrections: 2 s on 4 vCPUs (Intel Xeon)."]}}